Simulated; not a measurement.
{"formula": "Ga2S3", "space_group": "Cc", "property": "the optical frequencies, with the atoms that move in each", "method": {"name": "lattice dynamics at Γ, starting from the crystal as relaxed in LAK", "program": "VASP 6.6.1", "run_in": "LAK", "as_run": ["VASP calculated the vibrations at Γ from displacements in LAK, for the relaxed crystal."], "in_general": "The harmonic frequencies at the zone centre of the primitive cell are calculated in the ground state's own method and magnetic order, for a metal or an insulator. They leave out the longitudinal shift, anharmonicity and the rest of the zone, so they can't show that a crystal is stable. Against 15 or more crystals' measurements, r²SCAN's and HSE06's highest frequency was typically 2 or 3% off, more if soft. Our DFT code gives the force constants, or VASP the forces on displaced atoms, from which our own scripts take them. The scripts impose the crystal's symmetry and the acoustic sum rule, and find the modes."}, "notes": ["VASP calculated the vibrations at Γ from displacements in LAK, for the relaxed crystal."], "structure": {"cell": {"a": 11.391, "b": 6.516, "c": 7.153, "beta": 121.25}, "sites": [["Ga", "4a", 0, 0.069, 0], ["Ga", "4a", 0.1603, 0.4003, 0.4918], ["S", "4a", 0.0332, 0.4137, 0.1097], ["S", "4a", 0.2009, 0.0872, 0.6317], ["S", "4a", 0.3642, 0.4174, 0.118]], "relaxed_in": "LAK", "starting_structure": "a measured one from the Crystallography Open Database"}, "values": {"lowest_optical_vibration_at_Γ_in_cm⁻¹": 77, "highest_vibration_at_Γ_without_the_longitudinal_shift_in_cm⁻¹": 406}, "notes_on_the_results": {"notes": ["Optical vibrations at Γ in cm⁻¹, each with the element that has the largest share of its kinetic energy: 77 (58% Ga), 86 (65% Ga), 92 (71% S), 104 (75% Ga), 117 (80% Ga), 119 (66% S), 145 (51% Ga), 150 (69% Ga), 151 (51% Ga), 161 (63% Ga), 175 (54% S), 223 (85% S), 261 (62% Ga), 271 (50% S), 279 (52% S), 296 (72% S), 314 (81% S), 318 (86% S), 323 (80% S), 325 (80% S), 343 (98% S), 348 (88% S), 349 (94% S), 378 (70% S), 380 (66% S), 405 (80% S), 406 (80% S). In a polar crystal these are the transverse frequencies.", "Each element's frequency in cm⁻¹, if one of its atoms moved in every primitive cell, all in step, with the other atoms held, as a root mean square over sites and directions: Ga 206 and S 281. The root mean square of all the frequencies at Γ, with the three acoustic ones as zero, is 253 cm⁻¹."]}, "run_times": {"this_calculation": ["VASP, LAK forces in one displaced cell for Γ phonons, 30 runs (10 atoms, 4×4×4 k-mesh): 1.8 to 5.6 min each on 16 vCPUs, summing to 84 min."]}}